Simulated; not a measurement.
{"formula": "Li2SrNpF8", "space_group": "C2", "property": "orbital make-up of the electronic states", "method": {"name": "r²SCAN+U (U = 1 eV on Np), with Löwdin's projections of the states", "program": "dft", "known_error": "We haven't tested it with a U on an f shell, and without a U another choice of orbitals often changes a share by 10 to 60% of itself, and typically moves a centre by 0.1 eV, or by 0.3 for an early metal's d and 0.7 for a metal's p."}, "notes": ["The DFT code projects the states on free atoms' orbitals, made orthogonal by Löwdin's method, and our own script averages over energy, so counts and shares are approximate.", "A shell's centre is the mean energy of the middle 80% of its filled states, over all its element's atoms, and its marks are the means around their 10% and 90% points. Its count includes its share of the bonds, so a formally empty shell has one too.", "What a shell has below the lowest energy that is counted, as in the 2s bands of N, O and F, is left out, so its count can be short.", "Energies are from the valence-band top, and states are counted down to −12 eV. A shell may have gaps between its marks, so its centre is a mean and needn't be a level. Weight in a distant band can pull a mark far out, and the centre too.", "The U lowers the filled states of the shell that it acts on and raises the empty ones, so these figures depend on its size.", "In reality the 5f states of Np are much changed by spin–orbit coupling and by correlation, which are left out, so their figures are only a rough guide.", "The shares of the highest filled and the lowest empty state are means over any states that are degenerate with them. Those within 0.3 eV can differ, since a flatter band nearby can outweigh that state.", "The rest of the states lies in shells that aren't named, such as most elements' outer s, or in no orbital, as between the atoms. Most metals' empty p shells aren't projected on, so their neighbours' counts and shares take in part of that weight.", "The empty d shell of Sr is projected on for the shares, and not for the counts.", "The d shells of Sr and Np are wide enough to take in part of the neighbours' states, so their weight in the filled states can be too high.", "The remaining notes are on the crystal's structure and ground state.", "The ground state's moments on neptunium are the spins alone, without the orbital moments that spin–orbit coupling brings. The real moments on neptunium, and their order, may be quite different, or they may vanish.", "With spin–orbit coupling a gap in r²SCAN+U is usually too narrow, so it needn't be nearer the real one than the gap without.", "r²SCAN+U can choose the wrong magnetic order, or give one to a crystal that really has none."], "caution": "The crystal's structure or ground state is in some doubt; see the notes after the results.", "structure": {"cell": {"a": 7.392, "b": 11.372, "c": 5.22, "beta": 134.13}, "sites": [["Li", "2a", 0, 0, 0], ["Li", "2b", 0, 0.2363, 0.5], ["Sr", "2a", 0, 0.4931, 0], ["Np", "2b", 0, 0.7464, 0.5], ["F", "4c", 0.1364, 0.9044, 0.8652], ["F", "4c", 0.1644, 0.3133, 0.3862], ["F", "4c", 0.2258, 0.5827, 0.5815], ["F", "4c", 0.2241, 0.6689, 0.0519]], "relaxed_in": "r²SCAN+U (U = 1 eV on Np)", "starting_structure": "a calculated one from the Alexandria database"}, "values": {"filled_shells": {"Np 6d": {"electrons_per_atom": 1.1, "centre_eV": -4.32, "lower_mark_eV": -4.6, "upper_mark_eV": -3.5}, "Np 5f": {"electrons_per_atom": 3.5, "centre_eV": -0.81, "lower_mark_eV": -3.6, "upper_mark_eV": 0.0}, "F 2p": {"electrons_per_atom": 5.6, "centre_eV": -3.25, "lower_mark_eV": -4.4, "upper_mark_eV": -2.3}}, "shares_within_0.3_eV_of_the_valence_band_top_percent": {"Np 5f": 86, "F 2p": 13, "the rest": 1}, "shares_within_0.3_eV_of_the_conduction_band_bottom_percent": {"Np 5f": 91, "F 2p": 6, "Np 6d": 1, "the rest": 1}, "shares_of_the_highest_filled_state_percent": {"Np 5f": 83, "F 2p": 16, "the rest": 1}, "shares_of_the_lowest_empty_state_percent": {"Np 5f": 92, "F 2p": 6, "Np 6d": 1, "the rest": 1}, "other_spins_edge_below_the_valence_band_top_eV": 2.07, "other_spins_edge_above_the_conduction_band_bottom_eV": 0.88, "top_and_bottom_have_opposite_spins": false}, "ground_state": {"method": "r²SCAN+U", "program": "dft", "energy_above_hull_meV_per_atom": 8, "magnetic_order": "ferromagnetic", "kind_of_order_is_decided_in_this_method": false}, "notes_on_the_results": {"notes": ["The remaining notes are on the crystal's structure and ground state.", "The magnetic order is undecided, since the lowest states are too close to rank with confidence.", "The electrons with a U may settle in several states, and this is the lowest that a search found in this cell. An order of f orbitals can distort a crystal far more here than it really does."]}, "run_times": {"this_property": ["r²SCAN+U single point with density of states, 2 runs (12 atoms, 6×6×6 k-mesh, 12×12×12 k-mesh for the density of states, spin-polarised): 62 s to 3.2 min each on 16 vCPUs.", "Of these, the runs added for the analysis of the shells (methods run: r²SCAN+U) used 51 vCPU-minutes.", "Of these, the runs added for the analysis of the band edges (methods run: r²SCAN+U) used 17 vCPU-minutes.", "A calculation may also rest on runs that weren't added for it."]}}